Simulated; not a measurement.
{"formula": "TiNb2O7", "space_group": "Cm", "property": "surface energy and band edges", "of": {"face": "(0 0 1)", "terminations": ["2 O, with O at 0.19 Å and NbO2 at 0.45 Å beneath it as cut", "2 O, with O at 0.19 Å and O at 0.37 Å beneath it as cut"]}, "method": {"name": "r²SCAN on a slab", "program": "dft"}, "notes": ["The cut breaks 10.3 Nb–O (2.22 to 2.47 Å) and 5.2 Ti–O (2.28 to 2.33 Å) bonds per nm², for the two new faces together.", "The slab's two sides differ, so its energy and stress are their means, and any pair of numbers is in the order of the terminations.", "The slab is bare and stoichiometric. A learned potential (PET-OMat) chose its cut.", "The remaining notes are on the crystal's structure and ground state.", "The gap in r²SCAN is typically 20 to 30% too narrow, by our tests."], "caution": "Some of these results are doubtful; see the notes after them.", "structure": {"cell": {"a": 20.539, "b": 3.77, "c": 12.015, "beta": 120.13}, "sites": [["Ti", "2a", 0, 0, 0], ["Ti", "2a", 0.0789, 0, 0.6451], ["Ti", "2a", 0.2908, 0, 0.3643], ["Nb", "2a", 0.11, 0, 0.3649], ["Nb", "2a", 0.1818, 0, 0.0055], ["Nb", "2a", 0.7069, 0, 0.6413], ["Nb", "2a", 0.8213, 0, 0.0083], ["Nb", "2a", 0.892, 0, 0.6343], ["Nb", "2a", 0.9248, 0, 0.3746], ["O", "2a", 0.0259, 0, 0.4222], ["O", "2a", 0.048, 0, 0.1972], ["O", "2a", 0.0995, 0, 0.0188], ["O", "2a", 0.1261, 0, 0.815], ["O", "2a", 0.1736, 0, 0.6023], ["O", "2a", 0.2067, 0, 0.3805], ["O", "2a", 0.2504, 0, 0.1974], ["O", "2a", 0.2936, 0, 1.003], ["O", "2a", 0.3708, 0, 0.5817], ["O", "2a", 0.4037, 0, 0.3845], ["O", "2a", 0.4991, 0, -0.0004], ["O", "2a", 0.598, 0, 0.6291], ["O", "2a", 0.6261, 0, 0.4234], ["O", "2a", 0.7103, 0, 0.0074], ["O", "2a", 0.7526, 0, 0.8136], ["O", "2a", 0.7898, 0, 0.6196], ["O", "2a", 0.8264, 0, 0.4044], ["O", "2a", 0.8776, 0, 0.1976], ["O", "2a", 0.9014, 0, 0.9899], ["O", "2a", 0.9494, 0, 0.8037], ["O", "2a", 0.9754, 0, 0.5872]], "relaxed_in": "r²SCAN", "starting_structure": "a calculated one from the Materials Project", "slab": {"atoms": 60, "thickness_A": 20.8, "surface_cell": {"a": 3.77, "b": 10.44, "gamma": 100.4}}}, "values": {"mean_surface_energy_J_per_m2": null, "ionisation_energy_eV": null, "electron_affinity_eV": null}, "ground_state": {"method": "r²SCAN", "program": "dft", "energy_above_hull_meV_per_atom": 24, "magnetic_order": "none"}, "notes_on_the_results": {"notes": ["As cut, the slab has an electric field inside, from a polar cut or from charge that passes between its sides, and it wasn't relaxed. Another termination of this face needn't have one. Such a field tilts a slab's levels, and makes its energy depend on its thickness. So its figures are unreliable, and none is given as a value.", "The remaining notes are on the crystal's structure and ground state.", "Another structure of this formula, one from the Materials Project in space group P1, lies 19 meV per atom below the crystal."], "on_the_method": {"known_error": "None applies, since it gives no value."}}, "run_times": {"this_property": ["The learned potential PET-OMat, first guess at the structure, which DFT may not use (30 atoms): 19 s on 4 vCPUs (AMD EPYC).", "The learned potential PET-OMat, screening and relaxations of candidate slabs, 4 runs: from 10 s (at most 128 atoms) to 13 min (at most 128 atoms, 13 faces) on 16 vCPUs (AMD EPYC), summing to 23 min.", "r²SCAN single point, 6 runs: from 18 s (30 atoms, 52 k-points) to 5.1 min (270 atoms, 6 k-points, cell with vacuum) on 16 vCPUs (AMD EPYC), summing to 8.9 min.", "r²SCAN single point (30 atoms, 36 k-points): 40 s on 4 vCPUs (AMD EPYC).", "r²SCAN relaxation in a fixed cell, 2 runs (2 k-points, cell with vacuum): 1.9 min (180 atoms, 7 steps) and 4.7 min (270 atoms, 10 steps) on 16 vCPUs (AMD EPYC).", "r²SCAN single point with band energies (270 atoms, 6 k-points, bands at 14 k-points, cell with vacuum): 15 min on 16 vCPUs (AMD EPYC).", "r²SCAN single point with band energies, 2 runs (30 atoms, 24 k-points, bands at 1 k-point): 25 to 27 s each on 4 vCPUs (AMD EPYC).", "HSE06 single point (30 atoms, 24 k-points): 39 s on 16 vCPUs (AMD EPYC).", "HSE06 single point (180 atoms, 2 k-points, cell with vacuum): 7.7 min on 16 vCPUs (AMD EPYC).", "Together these used 17 vCPU-hours.", "These runs were for 2 cuts of its faces together."]}}